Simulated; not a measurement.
{"formula": "BeCl2·4H2O", "space_group": "P2_1/c", "property": "Bader charges", "method": {"name": "r²SCAN+rVV10, with Bader's analysis of the density", "program": "our DFT code", "known_error": "In our tests on over 100 crystals, our DFT code's and VASP's mean charges of an element differed by 0.01 e in the median, and by about 0.3 e at most, in perchlorates, where our DFT code's match a calculation with all the electrons."}, "notes": ["A Bader charge is not an oxidation state: in a salt it's usually smaller, and in an alloy it also counts how the atoms share the space.", "Our own script averages the atoms' charges, and gives any maximum of the density on a bond between two like atoms of a non-metal or metalloid to those atoms.", "The remaining notes are on the crystal's structure and ground state.", "In a crystal of molecules, the gap in r²SCAN+rVV10 was typically 35 to 45% narrower than by G₀W₀ in our tests."], "structure": {"cell": {"a": 6.551, "b": 12.863, "c": 7.801, "beta": 103.56}, "sites": [["Be", "4e", 0.1838, 0.0972, 0.2557], ["O", "4e", 0.0376, 0.5945, 0.3898], ["O", "4e", 0.1461, 0.144, 0.4372], ["O", "4e", 0.2855, 0.5175, 0.786], ["O", "4e", 0.339, 0.1716, 0.176], ["H", "4e", 0.004, 0.1675, 0.4433], ["H", "4e", 0.1179, 0.6584, 0.4307], ["H", "4e", 0.1381, 0.5395, 0.3756], ["H", "4e", 0.2195, 0.124, 0.558], ["H", "4e", 0.2595, 0.5752, 0.8611], ["H", "4e", 0.3601, 0.1547, 0.0583], ["H", "4e", 0.4132, 0.5354, 0.7446], ["H", "4e", 0.4725, 0.1933, 0.2546], ["Cl", "4e", 0.2787, 0.7073, 0.0177], ["Cl", "4e", 0.3183, 0.0762, 0.8148]], "relaxed_in": "r²SCAN+rVV10", "starting_structure": "a calculated one from the Materials Project"}, "values": {"mean_charges_e": {"Be": 1.77, "O": -1.35, "H": 0.64, "Cl": -0.73}, "mean_basin_volumes_Å3": {"Be": 1.4, "O": 18.0, "H": 1.9, "Cl": 34.9}}, "ground_state": {"method": "r²SCAN+rVV10", "program": "our DFT code", "energy_above_hull_meV_per_atom": 0, "magnetic_order": "none"}, "run_times": {"this_property": ["Our DFT code, r²SCAN+rVV10 single point with Bader charges (60 atoms, 60 k-points): 24 s on 16 vCPUs (AMD EPYC)."]}}